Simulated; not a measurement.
{"formula": "ZrSi", "space_group": "Pnma", "property": "surface energy and work function", "of": {"face": "(2 1 0)", "termination": "Si, with Zr at 0.16 Å beneath it as cut"}, "method": {"name": "r²SCAN on a slab", "program": "dft", "known_error": "In our r²SCAN tests, work functions were 0.2 eV too low on average and up to 0.7 (37 faces of 16 crystals), and five elements' mean surface energies within 21% of measurement; compounds' are untested."}, "notes": ["The surface stress is rough: in our test on one face of a metal, it went from 0.8 to 1.9 N/m with the mesh and the thickness.", "The cut breaks 21.9 Zr–Si (2.74 to 2.93 Å), 10.9 Zr–Zr (3.38 to 3.43 Å) and 3.6 Si–Si (2.47 Å) bonds per nm², for the two new faces together.", "The slab is bare and stoichiometric. A learned potential (PET-OMat) chose its cut and starting positions, from which r²SCAN relaxed it. A reconstruction may have been missed, and no other thickness was tried."], "structure": {"cell": {"a": 7.006, "b": 3.793, "c": 5.317}, "sites": [["Zr", "4c", 0.1755, 0.25, 0.125], ["Si", "4c", 0.0427, 0.25, 0.637]], "relaxed_in": "r²SCAN", "starting_structure": "a calculated one from the Materials Project", "slab": {"atoms": 32, "thickness_A": 10.3, "surface_cell": {"a": 5.32, "b": 10.33, "gamma": 90.0}}}, "values": {"surface_energy_J_per_m2": 1.57, "work_function_eV": 4.13, "tensile_surface_stress_averaged_over_directions_N_per_m": 1.7, "outer_atoms_move_out_from_slab_middle_A": {"Si": 0.07}}, "ground_state": {"method": "r²SCAN", "program": "dft", "energy_above_hull_meV_per_atom": 0, "magnetic_order": "none"}, "run_times": {"this_property": ["The learned potential PET-OMat, first guess at the structure, which DFT may not use (8 atoms): 11 s on 4 vCPUs (Intel Xeon).", "The learned potential PET-OMat, screening and relaxations of candidate slabs, 3 runs (at most 112 atoms): from 22 s (1 face) to 92 s (13 faces) on 16 vCPUs (Intel Xeon), summing to 2.3 min.", "r²SCAN relaxation in a fixed cell, 3 runs (cell with vacuum): from 73 s (16 atoms, 70 k-points, 5 steps) to 2.1 min (32 atoms, 28 k-points, 4 steps) on 16 vCPUs (Intel Xeon), summing to 4.9 min.", "r²SCAN single point, 6 runs: from 10 s (8 atoms, 1,650 k-points) to 34 s (16 atoms, 165 k-points, cell with vacuum) on 16 vCPUs, summing to 2.3 min.", "Together these used 2.5 vCPU-hours.", "These runs were for 3 cuts of its faces together."]}}